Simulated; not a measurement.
{"material": "amorphous Ga₇₃Si₂₇ oxide", "family": "amorphous oxide semiconductors", "design": {"base": "Ga", "second": "Si", "second_percent": 27, "third": null, "third_percent": 0, "fourth": null, "fourth_percent": 0}, "nominal_atomic_percent": {"Ga": 27.7, "O": 62.05, "Si": 10.25}, "method": "One cell of this glass, which learned potentials quenched from the melt and DFT then relaxed. One cell's values scatter about the glass's. Springs kept the hot anions from pairing. So fast a quench leaves more disorder than a real glass has, and the composition may really crystallise or unmix. VASP then calculated the cells in r²SCAN+rVV10 at one k-point, without spin. A cell counts as relaxed if no force is over 0.15 eV/Å. A learned potential proposes how the ions follow a strain or a field, and directions in which it slides are pinned. That can leave one cell's modulus a fifth too high. The moduli are Voigt's averages, an upper bound. Neighbours are counted within 1.32 times the cation's usual distance to its three nearest anions, and their means are over the cations. The mean bond length averages each kind of bond's median. The formation energy is from the elements' crystals and molecules, whose runs had their own cutoff and k-meshes, with no correction. The electrons' responses are plain r²SCAN's. The spectrum is of independent electrons on a finer mesh, with the empty bands raised by HSE06's shift. Tauc's line is fitted where α is 30,000 to 200,000 per cm, and no gap is given where it ends well below the cells' lowest transitions. The index is at 633 nm, from ε∞ in a finite field, with that spectrum's dispersion.", "check_against_measurements": {"summary": "Against measurements on dense films and bulk glasses of oxides and oxynitrides, this method's mean error, and its root-mean-square error in a change, were: density 1% low and 5% (45 cases); Young's modulus 18% low and 21% (29 cases); index 1% high and 3% (34 cases); dielectric constant κ 3% low and 37% (76 cases); Tauc gap 13% low and 23% (31 cases, and 1 with no value). Over amorphous materials of all sorts, they were 1% high and 2% for 50 bond lengths, and 1% high and 13% for 53 coordination numbers. No formation energy or thermal conductivity was compared.", "properties": {"density": {"bar": "met", "least_change_taken_as_resolved": "12%"}, "Young's modulus": {"bar": "missed, with an error in a change of 21% (23% among films), against a bar of 11% and 64% for predicting no change", "least_change_taken_as_resolved": "26%"}, "refractive index": {"bar": "missed, with an error in a change of 4.1% among films, against a bar of 3.5% and 19% for predicting no change", "least_change_taken_as_resolved": "7%"}, "dielectric constant κ": {"bar": "missed, with an error in a change of 37% (45% among films), against a bar of 15% and 90% for predicting no change", "least_change_taken_as_resolved": "57%"}, "mean bond length": {"bar": "missed, with an error in a change of 2.7% among films, against a bar of 2% and 22% for predicting no change", "least_change_taken_as_resolved": "4%"}, "mean coordination number": {"bar": "missed, with an error in a change of 13% (15% among films), against a bar of 10% and 69% for predicting no change", "least_change_taken_as_resolved": "17%"}}}, "atoms_in_the_cell": {"Ga": 28, "O": 64, "Si": 11}, "density_g_per_cm3": 4.26, "youngs_modulus_gpa": 93.619, "mean_coordination": 4.41, "mean_bond_length_angstrom": 1.826, "formation_energy_ev_per_atom": -2.266, "static_dielectric_constant": 8.016, "refractive_index": 1.753, "bulk_modulus_gpa": 77.658, "shear_modulus_gpa": 36.033, "electronic_dielectric_constant": 3.007, "hse06_gap_between_levels_at_gamma_ev": 4.217, "failures": [], "structure_from_the_learned_potential": {"cubic_cell_side_angstrom": 10.912, "positions_angstrom": {"Ga": [[5.425, 2.301, 7.951], [9.941, 2.023, 5.89], [7.574, 6.433, 9.85], [2.295, 1.904, 4.478], [9.778, 4.926, 5.837], [6.121, 6.369, 4.39], [3.327, 9.727, 8.853], [7.648, 5.653, 1.823], [7.547, 10.837, 7.018], [1.687, 0.479, 10.499], [10.208, 10.117, 4.991], [1.987, 8.465, 6.206], [1.662, 5.838, 4.371], [4.691, 2.236, 0.113], [8.578, 3.538, 8.589], [4.535, 10.649, 6.118], [4.911, 5.425, 1.208], [5.548, 8.222, 10.275], [10.377, 3.623, 2.951], [6.85, 4.878, 6.78], [4.848, 2.667, 3.051], [10.482, 7.56, 8.244], [1.661, 0.525, 6.904], [7.744, 3.422, 3.953], [1.516, 5.696, 7.492], [10.352, 2.378, 10.601], [2.927, 8.376, 0.795], [7.414, 0.874, 10.157]], "O": [[4.187, 9.614, 2.086], [2.346, 5.186, 2.809], [1.376, 2.537, 10.498], [2.534, 4.986, 0.167], [4.13, 3.23, 7.09], [2.555, 5.137, 5.965], [1.062, 0.188, 1.319], [4.95, 9.752, 9.634], [5.0, 10.304, 4.456], [10.65, 6.1, 6.924], [6.506, 5.507, 0.265], [1.016, 2.33, 3.16], [6.242, 2.549, 4.158], [3.12, 0.88, 5.828], [8.55, 2.297, 9.954], [6.113, 7.266, 8.742], [1.756, 4.356, 8.6], [4.407, 7.243, 0.504], [3.55, 3.334, 4.45], [10.496, 0.141, 3.484], [9.385, 2.622, 4.273], [3.442, 1.217, 3.06], [8.59, 4.219, 2.483], [9.609, 9.268, 10.465], [4.878, 7.659, 3.961], [1.64, 7.512, 7.762], [7.778, 5.177, 8.485], [8.323, 10.823, 8.746], [0.852, 1.871, 5.925], [6.788, 9.233, 3.017], [0.918, 9.992, 5.91], [5.83, 0.688, 7.043], [10.579, 9.411, 8.099], [5.934, 5.334, 2.81], [8.534, 7.635, 8.318], [9.014, 8.811, 4.655], [7.802, 6.879, 3.344], [4.55, 3.596, 1.44], [6.877, 6.749, 6.268], [9.099, 0.384, 6.1], [10.726, 0.646, 9.725], [3.833, 3.182, 9.711], [8.87, 6.134, 0.334], [5.463, 1.207, 1.645], [3.433, 0.763, 0.376], [1.679, 7.279, 1.415], [0.044, 6.613, 9.76], [0.011, 4.885, 4.342], [2.27, 9.405, 10.367], [5.267, 5.048, 5.618], [0.174, 5.122, 1.222], [7.698, 10.716, 0.634], [10.078, 4.138, 9.917], [6.999, 3.107, 7.435], [2.317, 0.392, 8.609], [10.159, 2.141, 1.542], [8.016, 4.758, 5.284], [7.252, 8.162, 0.067], [6.819, 9.209, 6.842], [3.512, 9.33, 7.006], [9.711, 3.423, 7.066], [1.736, 7.581, 4.683], [9.044, 8.771, 1.972], [5.862, 1.684, 9.678]], "Si": [[0.241, 1.057, 2.361], [8.205, 8.466, 3.315], [10.282, 5.537, 10.716], [7.121, 7.789, 7.494], [5.233, 9.125, 3.444], [3.913, 4.151, 5.819], [4.07, 0.368, 1.83], [8.374, 9.259, 0.588], [9.845, 10.265, 9.223], [1.732, 5.678, 1.414], [2.354, 3.757, 9.945]]}}, "structure_relaxed_by_dft": {"cubic_cell_side_angstrom": 10.859, "positions_angstrom": {"Ga": [[5.319, 2.323, 7.977], [9.9, 2.017, 5.862], [7.528, 6.41, 9.802], [2.269, 1.895, 4.458], [9.721, 4.91, 5.778], [6.102, 6.322, 4.385], [3.35, 9.677, 8.802], [7.582, 5.601, 1.802], [7.487, 10.822, 7.009], [1.693, 0.466, 10.444], [10.158, 10.053, 4.997], [2.001, 8.434, 6.167], [1.658, 5.835, 4.31], [4.675, 2.227, 0.137], [8.521, 3.515, 8.554], [4.554, 10.599, 6.07], [4.84, 5.398, 1.216], [5.511, 8.178, 10.255], [10.319, 3.606, 2.894], [6.805, 4.856, 6.756], [4.81, 2.651, 3.065], [10.419, 7.535, 8.192], [1.675, 0.544, 6.879], [7.687, 3.373, 3.923], [1.498, 5.686, 7.457], [10.314, 2.361, 10.537], [2.889, 8.368, 0.829], [7.375, 0.852, 10.162]], "O": [[4.156, 9.553, 2.087], [2.409, 5.206, 2.756], [1.402, 2.528, 10.465], [2.548, 4.992, 0.127], [4.037, 3.218, 7.057], [2.522, 5.144, 5.918], [1.069, 0.151, 1.319], [4.966, 9.737, 9.615], [5.055, 10.278, 4.406], [10.586, 6.103, 6.861], [6.434, 5.472, 0.246], [1.006, 2.331, 3.124], [6.186, 2.503, 4.196], [3.124, 0.862, 5.781], [8.502, 2.279, 9.93], [6.05, 7.241, 8.696], [1.725, 4.317, 8.538], [4.365, 7.212, 0.547], [3.507, 3.342, 4.411], [10.455, 0.135, 3.491], [9.346, 2.614, 4.247], [3.402, 1.189, 3.057], [8.521, 4.155, 2.432], [9.603, 9.208, 10.41], [4.847, 7.613, 3.952], [1.647, 7.502, 7.737], [7.77, 5.181, 8.431], [8.272, 10.762, 8.729], [0.868, 1.904, 5.908], [6.775, 9.13, 2.949], [0.939, 9.962, 5.879], [5.777, 0.721, 7.05], [10.512, 9.384, 8.012], [5.885, 5.277, 2.81], [8.473, 7.636, 8.284], [8.962, 8.74, 4.664], [7.784, 6.8, 3.332], [4.479, 3.568, 1.449], [6.845, 6.734, 6.227], [9.054, 0.384, 6.092], [10.693, 0.646, 9.652], [3.856, 3.18, 9.636], [8.827, 6.092, 0.34], [5.462, 1.189, 1.674], [3.434, 0.749, 0.377], [1.607, 7.265, 1.382], [0.053, 6.578, 9.703], [0.011, 4.88, 4.275], [2.258, 9.348, 10.292], [5.222, 5.03, 5.61], [0.19, 5.058, 1.21], [7.729, 10.658, 0.694], [10.04, 4.112, 9.848], [6.919, 3.1, 7.444], [2.365, 0.421, 8.573], [10.099, 2.099, 1.517], [7.95, 4.733, 5.24], [7.233, 8.12, 0.078], [6.747, 9.195, 6.791], [3.542, 9.265, 6.961], [9.652, 3.42, 7.028], [1.719, 7.588, 4.62], [9.062, 8.674, 1.974], [5.837, 1.659, 9.671]], "Si": [[0.238, 1.036, 2.348], [8.193, 8.383, 3.302], [10.234, 5.502, 10.658], [7.059, 7.778, 7.453], [5.227, 9.066, 3.416], [3.863, 4.144, 5.789], [4.06, 0.36, 1.838], [8.38, 9.191, 0.605], [9.8, 10.215, 9.167], [1.73, 5.667, 1.378], [2.362, 3.74, 9.872]]}}, "run_times": ["melt and quench on the learned potential PET-MAD-S 1.6 (with VASP's single points, to correct its pressure), 6 runs (100 to 103 atoms): 1,513 to 4,784 s each on 16 vCPUs (AMD EPYC, Intel Xeon).", "r²SCAN+rVV10 relaxation in VASP, 6 runs (100 to 103 atoms): 600 to 2,031 s each on 16 vCPUs (AMD EPYC, Intel Xeon).", "r²SCAN response to a field in VASP, 4 runs (100 to 103 atoms): 1,131 to 2,425 s each on 16 vCPUs (AMD EPYC, Intel Xeon).", "r²SCAN+rVV10 force constants in VASP, 4 runs (100 to 103 atoms): 1,559 to 1,926 s each on 16 vCPUs (AMD EPYC).", "r²SCAN+rVV10 elastic constants in VASP, 6 runs (100 to 103 atoms): 1,923 to 2,695 s each on 16 vCPUs (AMD EPYC, Intel Xeon).", "HSE06 levels in VASP, 4 runs (100 to 103 atoms): 156 to 285 s each on 16 vCPUs (AMD EPYC, Intel Xeon).", "r²SCAN optical spectrum in VASP, 4 runs (100 to 103 atoms): 1,506 to 1,807 s each on 16 vCPUs (AMD EPYC).", "r²SCAN response to a field in VASP (again, by damped steps, as the Born charges had missed their sum rule) (100 atoms): 1,907 s on 16 vCPUs (Intel Xeon)."]}